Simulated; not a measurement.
{"material": "amorphous As₁₄Se₅₂Te₃₄", "family": "selector and phase-change alloys", "design": {"base": "Se", "second": "As", "second_percent": 14, "third": "Te", "third_percent": 34, "fourth": null, "fourth_percent": 0}, "nominal_atomic_percent": {"As": 14.0, "Se": 52.0, "Te": 34.0}, "method": "One cell of this glass. A learned potential (a NEP) made a melt of about 100 atoms at 1400 K. The DFT code then cooled it on r²SCAN+rVV10's own forces, from 1200 to 300 K at 14 K/ps under 0.3 GPa, at Γ, with large-core PAW datasets, a cutoff of 300 eV, a smearing of 0.15 eV, steps of 10 fs and a loose convergence of the electrons. It then relaxed the atoms and the volume at 0 K, with its usual datasets. One cell's values scatter about the glass's. The load was chosen to bring six trial glasses near their measured densities when a learned potential cooled them. So fast a quench leaves more disorder than a real glass has, and the composition may really crystallise or unmix. The DFT code calculated the cells in r²SCAN+rVV10 at Γ, without spin. A cell counts as relaxed if no force is over 0.15 eV/Å. A learned potential proposes how the ions follow a strain or a field, and directions in which it slides are pinned. That can leave one cell's modulus a fifth too high. The moduli are Voigt's averages, an upper bound. Neighbours are counted within 0.4 Å of the sum of their covalent radii but not across four-membered rings, and their means are over the atoms. The mean bond length averages each kind of bond's median. The formation energy is from the elements' crystals, in the same build and at the same cutoff but on their own k-meshes, with no correction. The electrons' responses are plain r²SCAN's. ε∞ and the Born charges are by perturbation theory, on a shifted 2×2×2 mesh. The spectrum is the DFT code's, of independent electrons on a 2×2×2 mesh, with the empty bands raised by HSE06's shift. Tauc's line is fitted where α is 100,000 to 400,000 per cm. The index is at 1550 nm, from that spectrum alone. The index leaves out the defects' absorption, below the Tauc gap or under 0.25 eV in r²SCAN. From that cut up to the foot of the range of Tauc's fit, or to 0.2 eV above the cut if that is higher, ε₂ is capped by a curve of Tauc's form, (1 − cut/E)², which is scaled to meet the spectrum there, so that ε₂ falls to zero with no step. That shape is a choice. The cut, and the share of ε₂ that the cap keeps, are the whole glass's. A nearly gapless cell's index can be a fifth from the others'. In plain r²SCAN this cell's gap is 0.93 eV at Γ, but 0.85 eV on the spectrum's mesh, so a gap at Γ overstates its band gap.", "check_against_measurements": "None of these values has been checked against measurements.", "atoms_in_the_cell": {"As": 14, "Se": 52, "Te": 34}, "density_g_per_cm3": 4.841, "youngs_modulus_gpa": null, "mean_coordination": 2.18, "mean_bond_length_angstrom": 2.521, "formation_energy_ev_per_atom": 0.047, "static_dielectric_constant": 14.86, "refractive_index": 3.203, "tauc_gap_ev": 1.145, "bulk_modulus_gpa": null, "shear_modulus_gpa": null, "electronic_dielectric_constant": 10.169, "hse06_gap_between_levels_at_gamma_ev": 1.333, "failures": [], "structure_relaxed_by_dft": {"cubic_cell_side_angstrom": 14.822, "positions_angstrom": {"As": [[2.129, 12.114, 1.374], [13.513, 11.962, 2.218], [11.04, 12.179, 10.669], [1.217, 2.149, 11.939], [3.546, 5.573, 5.414], [11.668, 0.217, 1.555], [7.848, 10.214, 10.491], [12.849, 5.839, 2.043], [14.228, 3.014, 9.262], [2.524, 9.845, 7.885], [0.14, 0.082, 0.59], [2.034, 5.904, 8.774], [6.606, 13.081, 8.164], [13.329, 14.444, 9.91]], "Se": [[12.803, 6.709, 12.434], [14.287, 7.549, 14.012], [13.65, 2.239, 11.492], [12.705, 8.989, 9.493], [2.152, 10.196, 14.686], [1.332, 0.155, 13.245], [0.145, 1.844, 6.203], [7.585, 1.35, 9.913], [0.76, 10.765, 10.81], [1.624, 2.107, 4.229], [10.171, 11.974, 0.072], [6.197, 12.019, 10.286], [10.899, 1.664, 8.411], [12.519, 12.405, 8.808], [5.768, 2.151, 7.152], [2.998, 10.516, 10.157], [13.759, 7.94, 2.75], [13.362, 14.332, 3.144], [8.086, 3.0, 0.323], [6.096, 0.494, 11.431], [2.544, 5.67, 3.247], [9.545, 7.543, 0.301], [12.506, 6.349, 5.862], [14.741, 8.549, 10.581], [9.031, 12.931, 8.267], [6.344, 4.876, 2.049], [7.959, 8.252, 7.786], [10.839, 10.031, 6.603], [12.013, 3.721, 8.63], [1.448, 5.07, 6.615], [3.66, 4.279, 9.654], [5.38, 2.518, 4.833], [4.916, 8.364, 12.606], [11.554, 4.882, 13.294], [4.262, 8.219, 7.586], [13.035, 1.343, 14.714], [13.284, 4.834, 4.176], [0.953, 14.053, 10.297], [2.569, 8.482, 1.398], [8.909, 0.526, 5.45], [0.766, 11.28, 3.24], [14.124, 12.605, 14.812], [8.491, 4.585, 7.654], [1.564, 13.509, 8.048], [3.353, 5.289, 14.106], [7.608, 10.102, 12.89], [10.928, 2.246, 2.63], [14.785, 5.266, 9.888], [12.379, 13.727, 11.999], [3.539, 7.977, 5.316], [11.374, 9.803, 11.256], [4.129, 11.796, 2.739]], "Te": [[13.206, 10.429, 5.681], [5.067, 8.593, 1.707], [2.47, 14.603, 3.725], [14.333, 8.052, 6.507], [6.859, 6.17, 4.174], [8.882, 4.383, 5.154], [9.801, 6.629, 8.392], [5.843, 6.721, 14.621], [4.132, 13.535, 14.023], [9.754, 12.907, 5.83], [9.216, 5.88, 13.23], [14.473, 14.24, 6.536], [9.47, 2.597, 11.305], [6.263, 11.217, 6.328], [8.466, 1.572, 2.399], [0.846, 4.224, 13.617], [10.252, 8.408, 4.538], [5.269, 0.219, 3.849], [3.597, 11.637, 6.209], [0.858, 3.029, 1.374], [11.074, 1.801, 5.786], [10.173, 6.111, 2.33], [3.534, 2.117, 8.336], [6.505, 8.028, 10.049], [5.972, 12.4, 0.856], [12.978, 9.169, 0.695], [3.572, 3.665, 1.9], [4.845, 2.539, 12.514], [9.323, 12.126, 2.513], [2.891, 6.888, 11.991], [8.23, 12.563, 13.339], [9.351, 1.275, 13.648], [8.201, 9.734, 3.254], [5.091, 1.23, 0.093]]}}, "notes_on_the_results": {"why_null": "Values of youngs_modulus_gpa, bulk_modulus_gpa and shear_modulus_gpa that aren't known to be sound are left out."}, "run_times": ["melt and quench on a learned NEP in LAMMPS, and an anneal on PET-MAD-S 1.6, of which only 4 hot melts are used here, 6 runs (100 atoms): 955 to 1,191 s each on 4 vCPUs (AMD EPYC).", "r²SCAN+rVV10 dynamics in the DFT code, for one of a quench's four stages, 16 runs (100 atoms): 163 to 266 s each on one H100.", "r²SCAN+rVV10 relaxation, 4 runs (100 atoms): 150 to 432 s each on 8 vCPUs (AMD EPYC, Intel Xeon).", "r²SCAN optical spectrum and HSE06 levels in the DFT code, 4 runs (100 atoms): 137 to 323 s each on 16 vCPUs (AMD EPYC, Intel Xeon).", "r²SCAN+rVV10 elastic constants in the DFT code, with the ions' moves proposed by the learned potential PET-MAD-S 1.6, 4 runs (100 atoms): 309 to 733 s each on 16 vCPUs (AMD EPYC, Intel Xeon).", "r²SCAN response to a field in the DFT code, 4 runs (100 atoms): 22 to 32 s each on one H100.", "r²SCAN+rVV10 force constants in the DFT code, along moves proposed by the learned potential PET-MAD-S 1.6, 4 runs (100 atoms): 139 to 375 s each on 16 vCPUs (AMD EPYC, Intel Xeon)."]}